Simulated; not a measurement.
{"formula": "AgCoCl3", "space_group": "C2/c", "property": "refractive index and optical absorption", "method": {"name": "r²SCAN+U+rVV10 by independent particles, moved to HSE06's gap, without excitons, local fields, phonons or spin–orbit coupling", "program": "dft", "known_error": "We have no test on magnets, and in our tests on 54 other crystals with direct gaps over 1.2 eV, it missed the refractive index measured below the gap by 3% on average."}, "notes": ["In a magnet one shift for all transitions is crude, and those within an ion's own shell, which colour many such crystals, are missing.", "The onsets share the error of HSE06's gap. In our tests on 44 magnetic insulators of 3d metals, HSE06 missed the measured gap, mostly an edge of absorption, by 0.7 eV on average, and was usually too wide.", "Coordinates of k are in the reciprocal axes of the conventional cell.", "The remaining notes are on the crystal's structure and ground state.", "In our tests on five chlorides and bromides, the gap in r²SCAN with a U was up to 1.5 eV too narrow.", "r²SCAN+U+rVV10 can choose the wrong magnetic order, or give one to a crystal that really has none."], "values": {"refractive_index_at_long_wavelengths": 1.87, "electronic_permittivity": 3.49, "refractive_index_at_589_nm": 1.91, "refractive_index_at_589_nm_by_polarisation": {"at 17° from c": 1.9, "along b": 1.91, "at 30° from a": 1.94}, "birefringence_at_long_wavelengths": 0.035, "birefringence_at_589_nm": 0.047, "abbe_number": 24, "onset_of_direct_absorption_at_1_per_μm_eV": 3.72, "onset_above_band_gap_eV": 0.14, "onset_of_direct_absorption_at_10_per_μm_eV": 3.91, "direct_absorption_at_589_nm_per_μm": 0, "efficiency_of_an_ideal_solar_cell_0.5_μm_thick_by_direct_absorption_percent": 0.5}, "structure": {"cell": {"a": 12.585, "b": 11.518, "c": 6.607, "beta": 102.41}, "sites": [["Ag", "4e", 0, 0.0989, 0.25], ["Ag", "4e", 0, 0.7313, 0.25], ["Co", "8f", 0.1957, 0.4148, 0.2847], ["Cl", "8f", 0.1209, 0.0833, 0.6384], ["Cl", "8f", 0.1305, 0.2519, 0.1153], ["Cl", "8f", 0.131, 0.4249, 0.5875]], "relaxed_in": "r²SCAN+U+rVV10 (U = 2.3 eV on Co)", "starting_structure": "a calculated one from the Alexandria database"}, "ground_state": {"method": "r²SCAN+U+rVV10", "program": "dft", "energy_above_hull_meV_per_atom": 54, "magnetic_order": "antiferromagnetic"}, "notes_on_the_results": {"notes": ["Every transition is moved up by 1.24 eV, which makes the least direct gap 3.63 eV, as in HSE06. The band gap in HSE06 is 3.58 eV, and without phonons nothing is absorbed between the two.", "The transition across r²SCAN+U+rVV10's least direct gap, at the zone-boundary point k = (0.5, 0.5, 0), is forbidden or nearly so: its Kane energy 2|p|²/m is under 0.01 eV. No transition at that point up to 3.0 eV higher has a mean Kane energy of 1 eV.", "The polarisations' onsets lie close together: their spread, from where one reaches 1 per μm to where all do, is 0.01 eV.", "Up to 11 eV, the mean ε₂, smoothed by 0.1 eV, has peaks of 2.0 at 4.1 eV, 0.94 at 5.3 eV, 3.9 at 8.7 eV and 3.6 at 9.6 eV."]}, "run_times": {"this_property": ["HSE06 single point with band energies (20 atoms, 18 k-points, bands at 5 k-points, spin-polarised): 62 s on 16 vCPUs (AMD EPYC).", "r²SCAN+U+rVV10 single point with independent-particle optics (20 atoms, 90 k-points, 221 bands, k·p interpolation between the k-points, spin-polarised): 3.0 min on 16 vCPUs (Intel Xeon).", "r²SCAN+U+rVV10 single point with independent-particle optics (20 atoms, 90 k-points, 1 k-point for the optics, 54 empty bands, spin-polarised): 1.9 min on 16 vCPUs (Intel Xeon).", "Together these used 94 vCPU-minutes."]}}